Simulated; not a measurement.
{"formula": "YCr4Al8", "space_group": "I4/mmm", "property": "surface energy and work function", "of": {"face": "(1 0 1)", "terminations": ["half a plane of Al, with Al at 0.33 Å and Cr2Al2 at 1.02 Å beneath it as cut", "half a plane of Al, with YCr2Al2 at 1.23 Å beneath it as cut"]}, "method": {"name": "r²SCAN on a slab", "program": "dft", "known_error": "In our r²SCAN tests on four faces of Fe and Ni, work functions were 0.25 to 1.0 eV too low, and Fe's mean surface energy matched measurement; other magnets' are untested."}, "notes": ["The slab was started in the crystal's magnetic order, and no other was tried at the face.", "The surface stress is rough: in our test on one face of a metal, it went from 0.8 to 1.9 N/m with the mesh and the thickness.", "The moments are sizes, for each element's outermost atoms, however deep those lie. Each is within a sphere whose radius is about 0.4 of its atom's shortest bond, so a change in that bond at the face changes the value by that alone.", "The cut leaves half of one plane on each side, and a face that ends in a whole plane can have very different values.", "The cut breaks 21.3 Al–Al (2.82 to 3.23 Å), 17.1 Cr–Al (2.61 to 2.75 Å), 10.7 Y–Al (3.14 to 3.30 Å), 4.3 Cr–Cr (2.60 Å) and 4.3 Y–Cr (3.44 Å) bonds per nm², for the two new faces together.", "The slab's two sides differ, so its energy and stress are their means, and any pair of numbers is in the order of the terminations.", "The slab is bare and stoichiometric. A learned potential (PET-OMat) chose its cut and starting positions, from which r²SCAN relaxed it, with its middle held. A reconstruction may have been missed, and no other thickness was tried.", "The remaining notes are on the crystal's structure and ground state.", "r²SCAN can give a metal moments that are too large, or that the real one lacks, and can choose the wrong order."], "structure": {"cell": {"a": 9.014, "c": 5.191}, "sites": [["Y", "2a", 0, 0, 0], ["Cr", "8f", 0.25, 0.25, 0.25], ["Al", "8i", 0.3487, 0, 0], ["Al", "8j", 0.2742, 0.5, 0]], "relaxed_in": "r²SCAN", "starting_structure": "a calculated one from the Materials Project", "slab": {"atoms": 78, "thickness_A": 13.5, "surface_cell": {"a": 9.01, "b": 10.4, "gamma": 90.0}}}, "values": {"mean_surface_energy_J_per_m2": 1.63, "work_function_eV": [4.37, 3.99], "mean_tensile_surface_stress_averaged_over_directions_N_per_m": 0.2, "outer_atoms_move_out_from_slab_middle_A": [{"Al": -0.16}, {"Al": -0.09}], "moment_within_spheres_of_topmost_atoms_μB": [{"Cr": 3.21}, {"Cr": 3.49}], "their_moment_within_spheres_in_the_crystal_μB": [{"Cr": 2.89}, {"Cr": 2.89}]}, "ground_state": {"method": "r²SCAN", "program": "dft", "energy_above_hull_meV_per_atom": 0, "magnetic_order": "antiferromagnetic"}, "notes_on_the_results": {"notes": ["Another cut of this face gives 1.64 J/m², as the mean of its two sides."]}, "run_times": {"this_property": ["The learned potential PET-OMat, first guess at the structure, which DFT may not use (26 atoms): 8 s on 4 vCPUs (AMD EPYC).", "The learned potential PET-OMat, screening and relaxations of candidate slabs, 4 runs: from 56 s (at most 96 atoms, 1 face) to 3.3 min (at most 200 atoms, 6 faces) on 16 vCPUs, summing to 6.6 min.", "r²SCAN relaxation in a fixed cell, 5 runs (spin-polarised, cell with vacuum): from 83 s (52 atoms, 21 k-points, 6 steps) to 7.8 min (78 atoms, 16 k-points, 6 steps) on 16 vCPUs, summing to 18 min.", "r²SCAN single point, 8 runs (spin-polarised): from 64 s (26 atoms, 540 k-points) to 4.0 min (78 atoms, 36 k-points, cell with vacuum) on 16 vCPUs, summing to 17 min.", "Together these used 11 vCPU-hours.", "These runs were for 5 cuts of its faces together."]}}